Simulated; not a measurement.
{"formula": "Ca2Sn2S5", "space_group": "Cmc2_1", "property": "refractive index and optical absorption", "method": {"name": "r²SCAN+rVV10 by independent particles, moved to HSE06's gap, without excitons, local fields, phonons or spin–orbit coupling", "program": "dft", "known_error": "In our tests on 54 crystals with direct gaps over 1.2 eV, it missed the refractive index measured below the gap by 3% on average, while Abbe numbers were about a quarter too high, and absorption near the edge was often only half the measured."}, "notes": ["The onsets share the error of HSE06's gap. In our tests on 150 semiconductors to which it gave 1 to 4 eV, HSE06 missed the measured gap by 0.3 eV on average, and was up to about 1 eV too narrow in ionic ones.", "Coordinates of k are in the reciprocal axes of the conventional cell.", "The remaining notes are on the crystal's structure and ground state.", "The gap in r²SCAN+rVV10 is typically 20 to 30% too narrow, by our tests."], "caution": "Some of these results are doubtful; see the notes after them.", "values": {"refractive_index_at_long_wavelengths": 2.47, "electronic_permittivity": 6.12, "refractive_index_at_589_nm": 2.77, "refractive_index_at_589_nm_by_polarisation": {"along a": 2.7, "along b": 2.72, "along c": 2.89}, "birefringence_at_long_wavelengths": 0.035, "birefringence_at_589_nm": 0.182, "abbe_number": null, "onset_of_direct_absorption_at_1_per_μm_eV": 1.98, "onset_above_band_gap_eV": 0.15, "onset_of_direct_absorption_at_10_per_μm_eV": 3.18, "direct_absorption_at_589_nm_per_μm": 2.2, "efficiency_of_an_ideal_solar_cell_0.5_μm_thick_by_direct_absorption_percent": 20.6}, "structure": {"cell": {"a": 3.849, "b": 19.276, "c": 12.199}, "sites": [["Ca", "4a", 0, 0.1315, 0], ["Ca", "4a", 0, 0.1472, 0.3305], ["Sn", "4a", 0, 0.2021, 0.6144], ["Sn", "4a", 0, 0.4741, 0.2545], ["S", "4a", 0, 0.0064, 0.6316], ["S", "4a", 0, 0.2749, 0.9646], ["S", "4a", 0, 0.3326, 0.6599], ["S", "4a", 0, 0.3604, 0.3294], ["S", "4a", 0, 0.4493, 0.9035]], "relaxed_in": "r²SCAN+rVV10", "starting_structure": "a calculated one from the Open Quantum Materials Database"}, "ground_state": {"method": "r²SCAN+rVV10", "program": "dft", "energy_above_hull_meV_per_atom": 108, "magnetic_order": "none"}, "notes_on_the_results": {"notes": ["Every transition is moved up by 0.47 eV, which makes the least direct gap 1.92 eV, as in HSE06. The band gap in HSE06 is 1.83 eV, and without phonons nothing is absorbed between the two.", "The transition across r²SCAN+rVV10's least direct gap, at the zone-boundary point k = (0, 1, 0), is weak: its Kane energy 2|p|²/m is 0.27 eV, as a mean over polarisations (0.00 along a, 0.82 along b and 0.00 along c). The first transition at that point whose mean Kane energy is 1 eV or more lies 0.67 eV higher.", "Some polarisation reaches 1 per μm at 1.92 eV, and at 2.27 eV all of them do, a spread of 0.34 eV. By axis, it is first reached at 2.27 eV along a, 1.92 eV along b and 2.06 eV along c.", "Up to 9 eV, the mean ε₂, smoothed by 0.1 eV, has peaks of 0.82 at 2.3 eV and 10 at 5.2 eV.", "Light of 589 nm lies above the direct gap, so the index there is the real part of a complex one, which we haven't tested and which can change fast with the wavelength. The mean index rises by 0.1046 from 656 to 486 nm, for an Abbe number of 16.9, which doesn't count, since the crystal absorbs at or near those wavelengths.", "Sunlight (AM1.5G) offers 18.8 mA/cm² above the band gap of 1.83 eV, of which a film 500 nm thick on a mirror, with no reflection at its front, absorbs 14.7 by direct transitions. With only the radiative loss of a perfect absorber with that gap, a film's efficiency would be 20.6%."]}, "run_times": {"this_property": ["HSE06 single point with band energies (18 atoms, 60 k-points, bands at 3 k-points): 43 s on 32 vCPUs (AMD EPYC).", "r²SCAN+rVV10 single point with independent-particle optics (18 atoms, 40 k-points, 20-point k-mesh for the optics, 181 bands, k·p interpolation between the k-points): 2.0 min on 4 vCPUs (AMD EPYC).", "r²SCAN+rVV10 single point with independent-particle optics (18 atoms, 40 k-points, 1 k-point for the optics, 47 empty bands): 67 s on 4 vCPUs (AMD EPYC).", "Together these used 35 vCPU-minutes."]}}